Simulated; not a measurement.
{"material": "PdTe₂ on ZnTe(001)", "family": "metallic compounds on III–V and II–VI semiconductors", "design": {"semiconductor": "ZnTe", "face": "(001)", "contact": "PdTe2"}, "name": "PdTe₂ on ZnTe(001)", "semiconductor": "ZnTe", "semiconductor_face": "(001)", "contact": "PdTe2", "contact_structure": "relaxed from COD 2004955", "contact_space_group": "P-3m1", "spin": "none, so any magnetic order is left out", "terminating_element": null, "segregated_element": null, "method": "Periodic cells of alternating semiconductor and contact, each with two interfaces and its own orientation of the contact, which takes the strain. The learned potential PET-MAD chose each cell's endings and arrangement. Our DFT code then relaxed all but the semiconductor's middle in r²SCAN (PAW, 480 eV). A barrier joins r²SCAN's Fermi level to the bulk's HSE06 band edges through the electrostatic potential in that middle, with spin–orbit coupling in the valence edge. It and the interface energy are means of the cell's two interfaces. The interface energy is against the bulk semiconductor and the strained contact, whose strain energy is the learned potential's, at the chemical potentials given, which are in the middle of any range that is left free, and against the pure element for any added atoms. That with no reservoir has each cell at the potentials that favour it least, of those that the two crystals allow. A relaxation has settled once its forces are under 0.12 eV/Å and the next step promises under 0.03 eV, or once they are under 0.35 eV/Å and two steps have gained under 0.03 eV.", "check_against_measurements": {"summary": "This method failed its comparison with measurements on such contacts. Against 47 published barriers of cleanly laid contacts on III–V crystals, nearly all pure metals and two on an antimony-covered face, it was 0.30 eV off (root mean square), and 0.19 eV too low on average. The difference between two contacts on one crystal was 0.22 eV off, which is worse than the 0.17 eV of predicting none, though the difference between two semiconductors under one metal did beat that. These compounds, the ordered alloys and interface energies are unchecked. So these values are this method's, and aren't known to be a real contact's.", "properties": {}}, "notes": ["with one cell, the barrier is that of the arrangement found, and another search could give a different one", "every interface is clean and at 0 K; the search lets the outer 3 to 4 Å of each crystal mix, which for a reactive metal can take up most or all of the contact, as that may be only 11 Å thick", "the search is short and can miss the lowest arrangement, and the barriers have no image lowering or band bending", "the k-mesh is shifted to leave out the zone's centre, so states at a band's very edge aren't sampled; a negative barrier means that the Fermi level lies in the band, and its size is rough", "VASP supplied the band edges' small steps from the k-mesh to the true extrema, and the spin–orbit shift", "the comparison with measurements above has no II–VI crystal; in a separate one, electron barriers on ZnS, ZnTe and CdTe were nearly 0.4 eV too low"], "electron_barrier_eV": 1.75, "hole_barrier_eV": 0.21, "hse06_band_gap_eV": 1.96, "interface_energy_J_per_m2": 0.69, "interface_energy_with_no_reservoir_J_per_m2": 0.69, "values_are": "means over the cells", "cells_without_a_result": 0, "barrier_standard_error_eV": 0.14, "barrier_standard_error_is": "from the 0.14 eV by which such a contact's cells usually scatter", "chemical_potentials_against_the_elements_eV": {"Zn": -0.88, "Te": -0.25, "Pd": -0.51}, "cells": [{"contact_face": "(01-11)", "contact_strains_percent": [0.1, -3.1], "area_angstrom2": 74.8, "formula": "Pd15Te58Zn28", "electron_barrier_eV": 1.75, "hole_barrier_eV": 0.21, "interface_energy_J_per_m2": 0.69, "rough_electron_barriers_at_the_semiconductors_upper_and_lower_faces_from_the_field_in_its_middle_eV": [1.81, 1.69], "k_mesh": [4, 4, 1], "largest_force_eV_per_angstrom": 0.105, "relaxation_settled": true, "thickest_mixed_layer_angstrom": 0.0, "contact_atoms": 45, "contact_atoms_over_3.6_angstrom_from_the_semiconductors": 32, "structure_from_the_learned_potential": {"lattice_angstrom": [[8.647, 0.0, 0.0], [0.0, 8.647, 0.0], [4.357, -3.702, 36.779]], "species": ["Te", "Te", "Pd", "Pd", "Pd", "Te", "Pd", "Te", "Te", "Te", "Te", "Te", "Pd", "Te", "Pd", "Zn", "Zn", "Te", "Te", "Te", "Te", "Zn", "Zn", "Zn", "Zn", "Te", "Te", "Te", "Te", "Zn", "Zn", "Zn", "Zn", "Te", "Te", "Te", "Te", "Zn", "Zn", "Zn", "Zn", "Te", "Te", "Te", "Te", "Zn", "Zn", "Zn", "Zn", "Te", "Te", "Te", "Te", "Zn", "Zn", "Zn", "Zn", "Te", "Te", "Te", "Te", "Zn", "Zn", "Zn", "Zn", "Te", "Te", "Te", "Te", "Zn", "Zn", "Pd", "Pd", "Te", "Te", "Te", "Te", "Te", "Te", "Pd", "Te", "Pd", "Pd", "Pd", "Te", "Te", "Te", "Te", "Te", "Te", "Te", "Te", "Pd", "Pd", "Pd", "Te", "Te", "Te", "Te", "Te", "Te"], "cartesian_positions_angstrom": [[7.318, 2.46, -16.265], [4.459, 5.319, -16.278], [4.662, 2.653, -16.172], [1.786, 5.558, -16.194], [7.561, 8.435, -16.197], [1.582, 8.223, -16.128], [4.727, 5.582, -13.418], [4.929, 2.933, -13.258], [7.332, 5.344, -13.248], [4.506, 8.207, -13.355], [2.103, 5.832, -13.369], [7.839, 0.078, -13.502], [7.584, 2.704, -13.425], [1.571, 2.524, -13.325], [1.845, 8.508, -13.374], [6.445, 2.318, -10.994], [2.147, 6.312, -10.687], [2.132, 0.104, -10.076], [6.466, 8.583, -10.05], [6.538, 4.608, -9.87], [2.183, 3.959, -9.833], [8.606, 0.008, -8.482], [4.326, 0.019, -8.487], [4.364, 4.33, -8.369], [8.664, 4.31, -8.343], [4.316, 6.523, -6.878], [4.332, 2.141, -6.865], [0.009, 6.518, -6.871], [-0.006, 2.124, -6.855], [6.486, 2.162, -5.35], [6.486, 6.486, -5.35], [2.162, 2.162, -5.35], [2.162, 6.486, -5.35], [6.486, 4.324, -3.822], [6.486, 8.647, -3.822], [2.162, 4.324, -3.822], [2.162, 8.647, -3.822], [0.0, 0.0, -2.293], [0.0, 4.324, -2.293], [4.324, 0.0, -2.293], [4.324, 4.324, -2.293], [0.0, 2.162, -0.764], [0.0, 6.486, -0.764], [4.324, 2.162, -0.764], [4.324, 6.486, -0.764], [2.162, 6.486, 0.764], [2.162, 2.162, 0.764], [6.486, 6.486, 0.764], [6.486, 2.162, 0.764], [2.162, 8.647, 2.293], [2.162, 4.324, 2.293], [6.486, 8.647, 2.293], [6.486, 4.324, 2.293], [4.324, 4.324, 3.822], [4.324, 0.0, 3.822], [8.647, 4.324, 3.822], [8.647, 0.0, 3.822], [4.324, 6.486, 5.35], [4.324, 2.162, 5.35], [8.647, 6.486, 5.35], [8.647, 2.162, 5.35], [6.477, 2.172, 6.909], [6.483, 6.48, 6.898], [2.163, 2.149, 6.905], [2.162, 6.507, 6.891], [6.596, 4.329, 8.461], [6.408, 8.632, 8.428], [2.459, -0.004, 8.422], [1.891, 4.34, 8.424], [4.23, 4.393, 9.392], [8.774, 8.668, 9.422], [3.224, 4.615, 11.846], [8.91, 7.508, 11.867], [0.556, 4.879, 11.754], [2.903, 7.268, 11.941], [3.422, 1.955, 11.784], [6.267, 7.775, 11.751], [5.854, 4.362, 11.998], [8.685, 1.52, 11.739], [6.047, 1.74, 11.946], [3.41, 4.884, 14.701], [3.196, 7.549, 14.657], [6.078, 4.668, 14.704], [8.974, 1.794, 14.658], [2.993, 1.599, 14.697], [5.888, 7.355, 14.624], [8.778, 4.469, 14.644], [0.519, 7.782, 14.771], [6.314, 1.99, 14.764], [3.49, 7.818, 17.445], [6.365, 4.958, 17.496], [9.238, 2.06, 17.506], [3.235, 1.815, 17.62], [6.135, 7.603, 17.635], [9.012, 4.708, 17.628], [3.013, 4.462, 17.807], [5.879, 1.603, 17.774], [8.776, 7.353, 17.772], [3.469, 2.036, 20.642], [6.343, 7.821, 20.574], [9.219, 4.928, 20.557]]}, "structure_relaxed_in_r2scan": {"lattice_angstrom": [[8.647, 0.0, 0.0], [0.0, 8.647, 0.0], [4.303, -3.766, 36.842]], "species": ["Te", "Te", "Pd", "Pd", "Pd", "Te", "Pd", "Te", "Te", "Te", "Te", "Te", "Pd", "Te", "Pd", "Zn", "Zn", "Te", "Te", "Te", "Te", "Zn", "Zn", "Zn", "Zn", "Te", "Te", "Te", "Te", "Zn", "Zn", "Zn", "Zn", "Te", "Te", "Te", "Te", "Zn", "Zn", "Zn", "Zn", "Te", "Te", "Te", "Te", "Zn", "Zn", "Zn", "Zn", "Te", "Te", "Te", "Te", "Zn", "Zn", "Zn", "Zn", "Te", "Te", "Te", "Te", "Zn", "Zn", "Zn", "Zn", "Te", "Te", "Te", "Te", "Zn", "Zn", "Pd", "Pd", "Te", "Te", "Te", "Te", "Te", "Te", "Pd", "Te", "Pd", "Pd", "Pd", "Te", "Te", "Te", "Te", "Te", "Te", "Te", "Te", "Pd", "Pd", "Pd", "Te", "Te", "Te", "Te", "Te", "Te"], "cartesian_positions_angstrom": [[7.355, 2.492, -16.238], [4.49, 5.367, -16.276], [4.682, 2.682, -16.198], [1.805, 5.58, -16.194], [7.578, 8.459, -16.191], [1.617, 8.262, -16.065], [4.702, 5.578, -13.384], [4.888, 2.939, -13.398], [7.314, 5.322, -13.214], [4.521, 8.214, -13.31], [2.073, 5.769, -13.404], [7.767, 0.038, -13.491], [7.556, 2.678, -13.41], [1.566, 2.529, -13.286], [1.818, 8.478, -13.355], [6.567, 2.28, -10.986], [2.142, 6.304, -10.683], [2.134, 0.1, -10.08], [6.475, 8.555, -10.043], [6.514, 4.584, -9.902], [2.165, 3.947, -9.855], [8.618, 0.006, -8.472], [4.328, 0.019, -8.482], [4.34, 4.324, -8.37], [8.651, 4.313, -8.353], [4.314, 6.519, -6.896], [4.334, 2.138, -6.88], [0.01, 6.512, -6.883], [-0.01, 2.129, -6.871], [6.486, 2.162, -5.35], [6.486, 6.486, -5.35], [2.162, 2.162, -5.35], [2.162, 6.486, -5.35], [6.486, 4.324, -3.822], [6.486, 8.647, -3.822], [2.162, 4.324, -3.822], [2.162, 8.647, -3.822], [0.0, 0.0, -2.293], [0.0, 4.324, -2.293], [4.324, 0.0, -2.293], [4.324, 4.324, -2.293], [0.0, 2.162, -0.764], [0.0, 6.486, -0.764], [4.324, 2.162, -0.764], [4.324, 6.486, -0.764], [2.162, 6.486, 0.764], [2.162, 2.162, 0.764], [6.486, 6.486, 0.764], [6.486, 2.162, 0.764], [2.162, 8.647, 2.293], [2.162, 4.324, 2.293], [6.486, 8.647, 2.293], [6.486, 4.324, 2.293], [4.324, 4.324, 3.822], [4.324, 0.0, 3.822], [8.647, 4.324, 3.822], [8.647, 0.0, 3.822], [4.324, 6.486, 5.35], [4.324, 2.162, 5.35], [8.647, 6.486, 5.35], [8.647, 2.162, 5.35], [6.475, 2.198, 6.898], [6.481, 6.476, 6.894], [2.164, 2.14, 6.888], [2.163, 6.506, 6.875], [6.573, 4.338, 8.484], [6.412, 8.643, 8.426], [2.466, -0.009, 8.414], [1.86, 4.337, 8.39], [4.186, 4.4, 9.376], [8.783, 8.64, 9.398], [3.273, 4.654, 11.863], [8.953, 7.542, 11.836], [0.589, 4.897, 11.693], [2.962, 7.319, 11.941], [3.435, 1.974, 11.744], [6.303, 7.787, 11.677], [5.925, 4.407, 12.019], [8.716, 1.57, 11.754], [6.079, 1.772, 11.891], [3.414, 4.885, 14.662], [3.214, 7.559, 14.66], [6.101, 4.671, 14.707], [8.987, 1.811, 14.643], [3.004, 1.605, 14.715], [5.925, 7.376, 14.644], [8.806, 4.482, 14.664], [0.521, 7.794, 14.696], [6.323, 1.979, 14.716], [3.453, 7.803, 17.454], [6.351, 4.932, 17.481], [9.21, 2.022, 17.523], [3.224, 1.806, 17.645], [6.119, 7.59, 17.651], [9.001, 4.692, 17.66], [3.007, 4.462, 17.874], [5.896, 1.603, 17.802], [8.774, 7.357, 17.83], [3.421, 1.988, 20.668], [6.299, 7.778, 20.579], [9.176, 4.872, 20.585]]}}], "notes_on_the_results": {"notes": ["the calculated gap is 0.2 to 0.4 eV narrower than the measured one"]}, "run_times": ["structure search with the learned potential PET-MAD, 2 runs (101 to 109 atoms): 346 to 496 s each on 16 vCPUs (AMD EPYC, Intel Xeon).", "r²SCAN relaxation in our DFT code (101 atoms): 139 s on 16 vCPUs (AMD EPYC).", "r²SCAN single point in our DFT code (101 atoms): 849 s on 16 vCPUs (AMD EPYC)."]}